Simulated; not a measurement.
{"formula": "Mg(BF4)F", "space_group": "C2/c", "property": "electric field gradients and quadrupole couplings", "method": {"name": "r²SCAN", "program": "dft", "known_error": "In our tests on 74 crystals, 83 quadrupole couplings of various elements lay typically 10% from the measured ones, and within 25% four times in five, though small ones can be far off."}, "notes": ["The gradients are for atoms at rest. Vzz is the tensor's principal value of largest size. A coupling is the size of eQVzz/h, for the isotope's tabulated quadrupole moment Q (Stone, IAEA, INDC(NDS)-0833, 2021). A site's number counts its element's sites in the structure's order.", "The remaining notes are on the crystal's structure and ground state.", "The gap of a halide in r²SCAN is typically 25 to 35% too narrow, by our tests."], "values": {"sites": {"Mg": {"Vzz_1e21_V_per_m2": -3.79, "asymmetry": 0.09, "isotope": "25Mg", "quadrupole_coupling_size_MHz": 18.2, "highest_NQR_line_MHz": 5.47}, "B": {"Vzz_1e21_V_per_m2": -0.123, "asymmetry": 0.8, "Vzz_axis": "at 35° to its shortest bond (to F)", "isotope": "11B", "quadrupole_coupling_size_MHz": 0.121, "highest_NQR_line_MHz": 0.067}, "F1": {"Vzz_1e21_V_per_m2": 5.43, "asymmetry": 0.16}, "F2": {"Vzz_1e21_V_per_m2": 15.8, "asymmetry": 0.05}, "F3": {"Vzz_1e21_V_per_m2": 16.2, "asymmetry": 0.11}}}, "structure": {"cell": {"a": 7.327, "b": 7.101, "c": 7.19, "beta": 119.55}, "sites": [["Mg", "4a", 0, 0, 0], ["B", "4e", 0, 0.3886, 0.25], ["F", "4e", 0, 0.9233, 0.25], ["F", "8f", -0.0049, 0.2749, 0.0875], ["F", "8f", 0.1786, 0.5019, 0.3365]], "relaxed_in": "r²SCAN", "starting_structure": "a calculated one from the Alexandria database"}, "ground_state": {"method": "r²SCAN", "program": "dft", "energy_above_hull_meV_per_atom": 16, "magnetic_order": "none"}, "notes_on_the_results": {"notes": ["By Löwdin's projections, B's p orbital along the axis of Vzz holds 0.51 electrons, and the two across it 0.50 each on average. These counts move charge from anions to cations, so they compare only between sites with like neighbours, and to about 0.03 electron. In our tests an imbalance of under 0.2 electron followed the gradient poorly."]}, "run_times": {"this_property": ["r²SCAN single point with electric field gradients (14 atoms, 243 k-points): 8 s on 4 vCPUs (AMD EPYC).", "r²SCAN single point (14 atoms, 243 k-points): 18 s on 4 vCPUs (AMD EPYC).", "Together these used 1.7 vCPU-minutes."]}}